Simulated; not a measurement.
{"material": "amorphous Sn₅₂Zn₂₈Ge₂₀ oxide", "nominal_atomic_percent": {"Ge": 7.35, "O": 63.24, "Sn": 19.12, "Zn": 10.29}, "how_its_cells_were_made": "The learned potential PET-MAD-S 1.6 cooled 6 melts of about 99 atoms (starting temperature 3300 to 3700 K) at 72 to 81 K/ps, with its pressure corrected to DFT's, to 45% of their starting temperature, and then to 300 K in a few ps. VASP, in r²SCAN+rVV10 without spin, then relaxed each glass's atoms and volume at 0 K. Springs kept the hot anions from pairing. So fast a quench leaves more disorder than a real glass has, and the composition may really crystallise or unmix.", "cell": "Number 5 of 6. One cell's values scatter about the glass's.", "atoms_in_the_cell": {"Ge": 7, "O": 62, "Sn": 19, "Zn": 10}, "structure": {"method": "A learned potential's quench, last relaxed in r²SCAN+rVV10 by our DFT code.", "cubic_cell_side_angstrom": 10.819, "positions_angstrom": {"Ge": [[5.46, 6.06, 2.05], [0.41, 2.92, 6.68], [0.75, 5.29, 2.68], [4.46, 10.25, 8.8], [4.64, 3.87, 5.85], [8.2, 10.72, 2.45], [4.76, 2.16, 0.72]], "O": [[6.78, 4.89, 8.51], [6.51, 8.05, 0.16], [0.07, 3.84, 3.47], [4.75, 2.87, 7.27], [4.54, 1.11, 4.8], [6.86, 0.93, 8.05], [5.06, 8.95, 2.61], [3.37, 0.77, 8.63], [4.33, 5.54, 9.43], [1.34, 10.79, 10.32], [0.81, 2.34, 8.34], [8.49, 10.71, 0.58], [8.5, 9.45, 9.17], [5.94, 3.61, 4.72], [9.66, 0.73, 2.97], [0.52, 4.66, 6.54], [2.44, 2.07, 2.92], [5.12, 2.93, 2.27], [6.21, 5.06, 0.74], [7.99, 3.06, 3.15], [10.4, 5.81, 1.51], [10.59, 8.27, 0.13], [5.65, 10.4, 10.12], [8.4, 7.2, 7.36], [2.73, 9.11, 1.12], [2.28, 4.79, 1.86], [0.46, 2.04, 0.9], [6.27, 7.69, 5.39], [3.89, 0.67, 0.9], [8.38, 8.89, 2.22], [9.04, 3.24, 0.64], [1.45, 9.15, 8.23], [3.09, 3.97, 5.08], [3.8, 3.3, 10.59], [1.81, 6.8, 10.33], [2.59, 6.78, 6.9], [4.99, 9.99, 7.16], [6.74, 0.91, 2.06], [8.53, 6.66, 10.43], [6.91, 6.65, 2.79], [4.47, 5.57, 3.39], [1.6, 1.94, 5.96], [9.6, 2.52, 6.23], [5.91, 7.44, 8.19], [4.27, 6.82, 0.96], [1.02, 4.42, 10.24], [10.66, 7.07, 8.51], [8.33, 5.07, 6.02], [9.07, 1.67, 9.1], [3.16, 8.25, 4.72], [1.25, 6.35, 3.94], [2.23, 10.43, 6.13], [10.44, 10.8, 7.39], [8.27, 9.8, 6.53], [7.24, 1.62, 5.57], [10.72, 8.05, 6.04], [4.94, 5.56, 6.33], [1.78, 10.44, 3.14], [9.67, 4.61, 8.99], [6.26, 2.32, 10.55], [7.32, 10.29, 4.03], [3.76, 8.75, 9.53]], "Sn": [[6.79, 6.13, 6.8], [6.56, 6.3, 9.91], [10.42, 2.94, 9.96], [1.81, 8.46, 6.2], [2.88, 5.16, 10.8], [6.8, 8.46, 3.56], [2.55, 0.89, 4.54], [1.61, 8.78, 10.25], [8.6, 0.92, 7.0], [6.2, 1.78, 3.77], [7.46, 0.73, 9.93], [9.7, 8.83, 7.62], [4.73, 8.88, 0.64], [8.6, 8.62, 0.19], [10.58, 6.14, 10.36], [9.79, 5.71, 7.32], [1.92, 0.71, 1.38], [1.51, 0.4, 8.01], [9.88, 2.59, 2.35]], "Zn": [[3.96, 6.96, 8.19], [5.45, 1.1, 6.64], [4.43, 6.85, 4.87], [3.44, 3.8, 3.1], [8.09, 3.46, 5.07], [2.79, 8.73, 2.99], [6.61, 9.01, 6.99], [5.17, 3.7, 8.98], [1.97, 5.51, 5.49], [7.26, 3.57, 1.31]]}}, "density": {"method": "The volume that VASP's r²SCAN+rVV10 gave after the learned potential's quench.", "known_error": "It was 4% from the measured density (root mean square) in 45 oxide glasses and dense films.", "g_per_cm3": 5.78}, "thermal_conductivity": {"method": "Calculated by the harmonic theory of Allen and Feldman, in r²SCAN+rVV10 without spin, by our plane-wave PAW DFT code. That relaxed the cell's atoms again at its volume, to 0.003 eV/Å, and found its force constants by perturbation theory, at 500 eV and Γ. They were interpolated to 4×4×4 wavevectors, with the long-ranged forces of the Born charges. A mode's diffusivity sums its couplings to the others by the heat flux, and we gave that sum's delta function a Gaussian's standard deviation of 1.1 meV, which is four spacings of the lower half of the modes. The modes have Bose–Einstein statistics, and the structure is frozen at every temperature. Anharmonicity, the long free paths of sound waves, any electrons' heat and a film's interfaces are left out.", "known_error": "It usually reads low, and it failed its check on films. For about 55 bulk oxide glasses at room temperature, it gave a median 0.8 of the measured value, and 0.65 to 1.1 for eight in ten. About a quarter of those were measured as diffusivities, which we multiplied by our own heat capacities. For 19 oxide and nitride films the median was 0.8 too, but that range was 0.5 to 1.6, and it predicted the changes between one laboratory's films no better than assuming none. In–Zn and In–Ga–Zn oxides read 0.45 to 0.75, and no oxide of Hf or Zr could be checked. Other temperatures are nearly unchecked, and the cold values can be much lower still, as Si₃N₄'s was at 100 K.", "cautions": ["Some of these results are doubtful; see the notes after them."], "at_300_k_w_per_m_k": 0.744, "along_x_y_and_z_at_300_k_w_per_m_k": [0.725, 0.761, 0.746], "by_temperature_w_per_m_k": {"100 K": 0.424, "150 K": 0.554, "200 K": 0.641, "250 K": 0.702, "300 K": 0.744, "400 K": 0.796, "500 K": 0.825, "600 K": 0.843}, "notes_on_the_results": {"cautions": ["In this cell, some interpolated modes away from Γ are imaginary, and are left out."]}}, "dielectric_response": {"method": "Perturbation theory in r²SCAN+rVV10 by our DFT code, on a shifted 2×2×2 mesh, with the ions' part from the harmonic modes at Γ. One soft mode can dominate that part in a cell.", "known_error": "These weren't themselves checked against measurements. In 356 oxide cells both constants were a median 2% above those of a method in VASP, whose static constant erred by about 25% against measured oxides. That one was 1.6 to 1.8 times too high for five of nine films with much La or Zr, and only 0.4 to 0.6 of the four highest measured constants, those of Nb₂O₅, SrTa₂O₆, LaLuO₃ and a bismuth borate.", "electronic_dielectric_constant": 3.91, "static_dielectric_constant": 19.7, "mean_born_charges_e": {"Ge": 3.31, "O": -1.97, "Sn": 4.04, "Zn": 2.23}}, "run_times": ["r²SCAN+rVV10 relaxation, perturbation theory with a field and Allen–Feldman sums in our DFT code (98 atoms): 621 s on 16 vCPUs (AMD EPYC)."]}